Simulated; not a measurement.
{"formula": "MoFeRh2", "space_group": "I4/mmm", "property": "magnetic ground state among collinear orders", "method": {"name": "r²SCAN", "program": "dft", "known_error": "On metals of V to Ni other than oxides and halides in our tests, it told rightly whether a magnet has a net moment or is an antiferromagnet in 82 of 96, made strong magnets' net moments 14% too large on average, and gave moments to 13 of 22 that have no magnetic order. Its competing phases and elements may have used any of our builds. Put on one zero, their energies agreed within 0.13 meV per atom in nine of ten, but about one magnetic run in fifty ended in another state."}, "notes": ["The moments are spins alone, and a site's is that within a sphere whose radius is about 0.4 of its atom's shortest bond.", "Moments that are too large can reverse the polarisation's sign, as they do in iron.", "r²SCAN puts the magnetic metals Cr, Fe and Co too low in energy beside many of their compounds, so one that has been made can seem unstable, most of all where that element is among its competing phases.", "In our tests r²SCAN made most magnetic metals' net moments too large, a few by over half. A weak moment can be several times too large, and even a large one may not be real."], "caution": "Some of these results are doubtful; see the notes after them.", "values": {"magnetic_order": "ferromagnetic", "kind_of_order_is_decided_in_this_method": false, "net_moment_μB_per_formula_unit": 2.74, "magnetisation_T": 0.58, "site_moments_μB": {"Mo": -0.39, "Fe": 3.04, "Rh": 0.14}, "spin_polarisation_at_fermi_level_percent": -31, "list_of_orders": [{"order": "parallel spins", "energy_meV_per_magnetic_atom": 0}, {"order": "spins opposed in none of the Fe–Fe pairs at 3.84 Å, all at 4.62 Å and none at 7.46 Å", "energy_meV_per_magnetic_atom": 0.8}, {"order": "spins opposed in 1/4 of the Fe–Fe pairs at 3.84 Å, 1/4 at 4.62 Å and half at 7.46 Å", "energy_meV_per_magnetic_atom": 46}, {"order": "spins opposed in half of the Fe–Fe pairs at 3.84 Å, 3/4 at 4.62 Å and none at 7.46 Å", "energy_meV_per_magnetic_atom": 59}, {"order": "spins opposed in all of the Fe–Fe pairs at 3.84 Å, half at 4.62 Å and none at 7.46 Å", "energy_meV_per_magnetic_atom": 61}]}, "structure": {"cell": {"a": 3.846, "c": 7.454}, "sites": [["Mo", "2a", 0, 0, 0], ["Fe", "2b", 0, 0, 0.5], ["Rh", "4d", 0, 0.5, 0.25]], "relaxed_in": "r²SCAN", "starting_structure": "a calculated one from the Alexandria database"}, "ground_state": {"method": "r²SCAN", "program": "dft", "energy_above_hull_meV_per_atom": 62}, "notes_on_the_results": {"notes": ["By their coarse meshes of k-points, the list's energies can be several meV off.", "The polarisation is averaged over about 0.1 eV, and is negative since it favours the minority spin.", "The magnetic order is undecided, since the lowest states are too close to rank with confidence. One of them has opposed spins and no net moment, and the values are for another. The opposed moments on Mo are too small to count in the order's name, and over 0.5 μB they would make it ferrimagnetic.", "No state is clearly lower than this one, of those found from nine collinear starts. The list's distances and energies, per Fe, are from rougher runs with fewer k-points, on the structure relaxed from parallel spins. With the two compared states relaxed and with the full k-points, the best other state lies 0.2 meV per Fe lower. That is so slight that parallel spins are shown by convention. The list leaves out further states, from +75 up."]}}